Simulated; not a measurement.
{"formula": "Bi2(SeO3)3", "space_group": "P2_1/c", "property": "lattice thermal conductivity", "of": {"temperature_K": 600}, "method": {"name": "the phonons' Boltzmann equation with three-phonon, four-phonon and isotope scattering, and wave-like tunnelling between branches, on forces from r²SCAN", "program": "The DFT code, phono3py 4.13 and FourPhonon 1.3, with our own scripts for the force constants", "known_error": "In our tests near 300 K, some in PBEsol, crystals that were too anharmonic for this method or had imaginary modes came out at 0.3 to 4 times the measured value."}, "notes": ["An element's sites are numbered in the order in which the structure lists them.", "Wavevectors q are in the reciprocal axes of the conventional cell.", "The vibrations are calculated without spin–orbit coupling, which can shift them with such heavy atoms.", "The remaining notes are on the crystal's structure and ground state.", "With spin–orbit coupling a gap in r²SCAN is usually too narrow, so it needn't be nearer the real one than the gap without."], "caution": "Some of these results are doubtful; see the notes after them.", "values": {"conductivity_W_per_m_K": null}, "structure": {"cell": {"a": 13.543, "b": 4.735, "c": 15.402, "beta": 117.67}, "sites": [["Bi", "4e", 0.1534, 0.1377, 0.3439], ["Bi", "4e", 0.3313, 0.1332, 0.6887], ["Se", "4e", 0.0682, 0.7165, 0.1234], ["Se", "4e", 0.3293, 0.6224, 0.5185], ["Se", "4e", 0.4286, 0.5934, 0.8673], ["O", "4e", 0.0452, 0.6505, 0.7181], ["O", "4e", 0.057, 0.0506, 0.4326], ["O", "4e", 0.1567, 0.0551, 0.6827], ["O", "4e", 0.2131, 0.7039, 0.4109], ["O", "4e", 0.288, 0.6789, 0.6061], ["O", "4e", 0.2976, 0.0359, 0.293], ["O", "4e", 0.3179, 0.2377, 0.0102], ["O", "4e", 0.4127, 0.5573, 0.3395], ["O", "4e", 0.4892, 0.0337, 0.3003]], "relaxed_in": "r²SCAN", "starting_structure": "a measured one from the Crystallography Open Database"}, "ground_state": {"method": "r²SCAN", "program": "dft", "energy_above_hull_meV_per_atom": 0, "magnetic_order": "none"}, "notes_on_the_results": {"notes": ["The conductivity isn't settled, since at 600 K the calculated widths of its phonons are on average 9.0% of their frequencies, and we trust this perturbation theory only up to 8%. Without four-phonon scattering, whose calculated rates are unsure once they are so high, the mean width would be 5.9%. The fitted force constants give no imaginary phonon.", "The solution itself came to 0.77 W/(m K), as a mean over directions. That and the figures below may be far off, and count as no values. In our tests, crystals that were too anharmonic mostly came out at 0.4 to 0.9 times their measured conductivities, but CuI at 4 times. The force constants were fitted to the forces in 70 randomly displaced supercells, with Born charges found by perturbation theory with r²SCAN.", "By direction, the solution came to 0.73 W/(m K) along a, 0.84 along b and 0.74 along c, and its principal values are 0.71, 0.75 and 0.84. The lowest lies 23° from the normal to b and c.", "The heat capacity is 2.46 MJ/(m³ K). In displacements as large as classical thermal motion's, the cubic forces are 21% of the harmonic ones. The strongest bonds set that figure, which says little of a loosely held atom. Over all the modes, most of which carry little heat, the phonons' widths are on average 9.0% of their frequencies, and would be 5.9% without four-phonon scattering. Four-phonon collisions make 23% of the scattering of those that carry the heat.", "Half of the heat is carried by phonons below 25 cm⁻¹, and nine tenths below 138, in a spectrum that reaches 824 and whose widest gap runs from 507 to 637. Half is carried by free paths of over 8.0 nm, in modes that hold 0.35% of the heat capacity. Half is carried by phonons that are faster than 1.7 km/s, and half by those that live longer than 4.0 ps. These medians follow whichever modes still carry the heat, so more scattering can raise them.", "By frequency, in steps of 50 cm⁻¹ from zero, the shares of the heat are 80, 8, 3, 2, 1, 0 and 0%, with 5% above 350. By branch, counted from the lowest at each wavevector, the first 6 carry 30, 21, 9, 8, 4 and 3%, and the other 162 together 25%.", "These are the 8 modes with the largest shares of the heat on this mesh of 81 wavevectors, each with its number of equivalent wavevectors, its frequency, speed and lifetime, and their joint share: branch 1 at q = (0, 0, 1/3), ×2, 11 cm⁻¹, 1.9 km/s, 19 ps, 5.7%; branch 1 at q = (0, 1/9, 1/3), ×4, 18 cm⁻¹, 1.9 km/s, 9.5 ps, 4.7%; branch 4 at q = (0, 0, 1/3), ×2, 23 cm⁻¹, 2.6 km/s, 7.2 ps, 4.1%; branch 1 at q = (0, 1/9, 0), ×2, 14 cm⁻¹, 1.7 km/s, 18 ps, 4.0%; branch 2 at q = (1/3, 0, 0), ×2, 19 cm⁻¹, 2.0 km/s, 9.5 ps, 3.7%; branch 2 at q = (0, 1/9, 1/3), ×4, 19 cm⁻¹, 1.6 km/s, 9.4 ps, 3.5%; branch 1 at q = (1/3, 0, 0), ×2, 16 cm⁻¹, 2.0 km/s, 8.9 ps, 3.4%; branch 1 at q = (1/3, 0, −1/3), ×2, 13 cm⁻¹, 1.9 km/s, 10 ps, 3.2%. The modes nearest Γ also stand for the longer waves that the mesh misses, so their shares, and those of the lowest frequencies, depend on the mesh. The four-phonon rates are sampled at random, so the lifetime and share of a mode that is scattered mostly that way can be far off.", "It would be 12% higher without four-phonon scattering, the same with one isotope of each element, and the same by relaxation times, which treat every collision as resisting the flow. Tunnelling between modes gives 64% of it, or 0.49 W/(m K), which is left out of the shares of the heat above. Our own correction for the longest sound waves, which phono3py's mesh samples poorly, gives 8% of the conductivity. In grains of 100 nm, whose walls scatter every phonon, it is 0.73 W/(m K), or 95% as much. That includes 0.49 W/(m K) of tunnelling, which was calculated again with the walls' scattering added to the modes' widths. Of the heat in those grains, tunnelling aside, half is carried below 28 cm⁻¹ and nine tenths below 159, and the lowest three branches carry 57%. With tunnelling, the conductivity within such a grain is 0.71 W/(m K) along a, 0.81 along b and 0.70 along c. Tunnelling isn't calculated again for the mean values without four-phonon scattering and with one isotope of each element, but is held at 0.49 W/(m K).", "By the fitted force constants, the lowest optical mode at Γ is 24 cm⁻¹, with 64% of its kinetic energy on Bi (40% on Bi2 and 24% on Bi1), 22% on Se (11% on Se1 and 10% on Se3) and 14% on O; and the lowest mode of the waves that double the cell, at q = (0, 0, 1/2), is 17 cm⁻¹, moving the atoms mostly along a, with 57% of its kinetic energy on Bi (30% on Bi2 and 28% on Bi1), 26% on Se (10% on Se1) and 16% on O. Under 40 cm⁻¹ the fit can be off by tens of cm⁻¹, and can hide a weak instability. A mode can be low because its atoms are heavy, so these shares needn't show which atom is held most loosely.", "At 600 K its phonons are strongly damped. Heat then also shifts their frequencies, which is left out, and can change the value by a third or more.", "A separate calculation of its harmonic spectrum, by frozen waves, found no imaginary mode at its own wavevectors.", "The remaining notes are on the crystal's structure and ground state.", "The ground state's band edges weren't searched for again with spin–orbit coupling, so its gap with that may be too wide.", "Without spin–orbit coupling, a wide gap in r²SCAN of an oxide of Bi is typically within about 10% of the measured edge of absorption."]}, "run_times": {"this_property": ["Drawing of randomly displaced supercells: 7 s on 4 vCPUs (AMD EPYC).", "r²SCAN single point, 74 runs: from 14 s (168 atoms, 1 k-point) to 2.8 min (280 atoms, 3 k-points) on 16 vCPUs, summing to 62 min.", "r²SCAN DFPT permittivity and Born charges with their ground state (56 atoms, 15 k-points, further k-points of its own for the field's response): 77 s on 16 vCPUs (AMD EPYC).", "phono3py and FourPhonon, phonon Boltzmann transport with three-phonon scattering and randomly sampled four-phonon processes, after a fit of force constants to given forces (56 atoms, 81 three-phonon q-points): 27 min on 32 vCPUs (AMD EPYC).", "Together these used 31 vCPU-hours."]}}